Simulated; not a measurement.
{"formula": "Rb3SbS3", "space_group": "P2_13", "property": "electric field gradients and quadrupole couplings", "method": {"name": "r²SCAN+rVV10", "program": "dft", "known_error": "In our tests on 74 crystals, 83 quadrupole couplings of various elements lay typically 10% from the measured ones, and within 25% four times in five, though small ones can be far off."}, "notes": ["The gradients are for atoms at rest. Vzz is the tensor's principal value of largest size. A coupling is the size of eQVzz/h, for the isotope's tabulated quadrupole moment Q (Stone, IAEA, INDC(NDS)-0833, 2021). A site's number counts its element's sites in the structure's order.", "Spin–orbit coupling is left out, which can move the gradients at and beside Sb. In our tests it moved some heavy elements' by next to nothing, and Bi's in Bi₂Se₃ by over half.", "The remaining notes are on the crystal's structure and ground state.", "The gap in r²SCAN+rVV10 is typically 20 to 30% too narrow, by our tests."], "values": {"sites": {"Rb1": {"Vzz_1e21_V_per_m2": -2.39, "asymmetry": 0.0, "isotope": "87Rb", "quadrupole_coupling_size_MHz": 7.73, "highest_NQR_line_MHz": 3.86}, "Rb2": {"Vzz_1e21_V_per_m2": 1.4, "asymmetry": 0.0, "isotope": "87Rb", "quadrupole_coupling_size_MHz": 4.53, "highest_NQR_line_MHz": 2.27}, "Rb3": {"Vzz_1e21_V_per_m2": -1.04, "asymmetry": 0.0, "isotope": "87Rb", "quadrupole_coupling_size_MHz": 3.37, "highest_NQR_line_MHz": 1.68}, "Sb": {"Vzz_1e21_V_per_m2": -26.5, "asymmetry": 0.0, "Vzz_axis": "along ⟨111⟩", "isotope": "121Sb", "quadrupole_coupling_size_MHz": 348, "highest_NQR_line_MHz": 105}, "S": {"Vzz_1e21_V_per_m2": 14.6, "asymmetry": 0.11, "isotope": "33S", "quadrupole_coupling_size_MHz": 24.6, "highest_NQR_line_MHz": 12.3}}}, "structure": {"cell": {"a": 9.769}, "sites": [["Rb", "4a", 0.0601, 0.0601, 0.0601], ["Rb", "4a", 0.5656, 0.5656, 0.5656], ["Rb", "4a", 0.8216, 0.8216, 0.8216], ["Sb", "4a", 0.2789, 0.2789, 0.2789], ["S", "12b", 0.0406, 0.2553, 0.3483]], "relaxed_in": "r²SCAN+rVV10", "starting_structure": "a calculated one from the Materials Project"}, "ground_state": {"method": "r²SCAN+rVV10", "program": "dft", "energy_above_hull_meV_per_atom": 0, "magnetic_order": "none"}, "notes_on_the_results": {"notes": ["Among the atoms of Sb, Vzz lies along 4 different directions.", "By Löwdin's projections, Sb's p orbital along the axis of Vzz holds 1.13 electrons, and the two across it 0.77 each on average. These counts move charge from anions to cations, so they compare only between sites with like neighbours, and to about 0.03 electron. In our tests such counts followed large changes of a gradient, but not always those of about 10%."]}, "run_times": {"this_property": ["r²SCAN+rVV10 single point with electric field gradients (28 atoms, 54 k-points): 12 s on 16 vCPUs (AMD EPYC).", "r²SCAN+rVV10 single point (28 atoms, 54 k-points): 21 s on 16 vCPUs (AMD EPYC).", "Together these used 8.8 vCPU-minutes."]}}